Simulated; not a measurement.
{"subject": "Segregation of O in place of N to the Σ13 (510)[001] symmetric tilt boundary of TiN (rock salt)", "series": ["Guests in place of N at the Σ13 (510)[001] symmetric tilt boundary of TiN (rock salt), in which the guest changes", "O in place of N at the grain boundaries of TiN (rock salt), in which the boundary changes"], "method": "Plane-wave PAW r²SCAN, at a cutoff of 540 eV, with no spin–orbit coupling, zero-point energy or entropy. The periodic cell has 232 sites and one guest for every 0.91 nm² of the boundary, 8.5 Å from its images. Its size is fixed, and its second boundary, whose atoms are held, is 13.3 Å away. The learned potential PET-MAD proposed forms at the boundary from 52 starts. r²SCAN relaxed 7 of those forms, mostly the likeliest to be lowest. The perfect crystal, in a cell of 128 sites, was searched likewise. Throughout, the perfect crystal included, the guest replaces one N atom. It may prefer another sort of site, which isn't compared here. A guest beside a vacancy wasn't tried, and a large one may lie lower there. Relaxations ran to 0.015 eV/Å, looser than the program's default, on 4 k-points with a Gaussian smearing of 0.25 eV. Each energy is a single point on 24 k-points, at a smearing of 0.15 eV, with a search for lower electronic states, extrapolated to no smearing. In those the program solves a few k-points and interpolates to the rest, which isn't its default, and the search's trials take a coarser mesh. The other cells' meshes are about as dense. The other methods are such single points on r²SCAN's lowest structures, scaled to their own volume of TiN: PBEsol (510 eV, lengths × 0.9931) and RPBE (510 eV, lengths × 1.01). Neighbours are an element's atoms up to 1.25 times as far as its nearest. A segregation energy is a form's energy less that of the guest's lowest form in the perfect crystal, so a negative one means that the boundary binds it. Whether the guest would dissolve or precipitate isn't tested.", "known_errors": "In our tests on 6 cases in conducting compounds, twice the area moved the lowest segregation energy by 0.03 eV on average (3% of the mean size, and at most 0.05 eV), and the change in the work of separation by 0.02 eV on average (2% of the mean size, and at most 0.03 eV). Harder searches on other potentials found a form over 0.05 eV lower, in the bulk or at the boundary, in 1 of 20 random cases, and on the faces in 1 of 20. The wider cells were of NiAl, RuAl and TiN, the searches were in those, ZrN and TaN, and neither had a silicide or an antisite.", "lab_check": "Too few measurements could be compared to pass or fail our segregation energies in conducting compounds. Against the only one, a loosely measured free energy in NiAl, r²SCAN bound the guest too strongly, by 438% of the measured size.", "clean_boundary": {"method": "r²SCAN", "crystal": "rock salt", "sigma": 13, "disorientation_deg": 22.62, "energy_J_m2": 2.165, "excess_volume_A": 1.24, "work_of_separation_J_m2": 1.45, "roomiest_hole_radius_A": 2.83, "roomiest_hole_radius_in_the_bulk_A": 1.83, "repeat_in_coincidence_cells": 1, "found_by": "A search of 475 trials on interatomic potentials, ranked by the learned PET-MAD, varied the grains' slide, the boundary's number of atoms and its repeat, at the crystal's composition. r²SCAN relaxed the lowest candidates, and this is the lowest of those that ended soundly, or the simplest that ties with it."}, "in_the_perfect_crystal": [{"form": "in place of N", "r²SCAN": {"site_without_the_guest": {"neighbours": "6 Ti at a mean 2.12 Å", "Voronoi_volume_A3": 9.5}, "guest_to_neighbours_A": {"Ti": [2.2, 2.2, 2.21, 2.21, 2.21, 2.21], "N": [2.98, 2.98, 2.98, 2.98, 2.98, 2.98, 2.98, 2.98, 2.98, 2.98, 2.98, 2.98]}, "guest_Voronoi_volume_A3": 10.6, "largest_move_of_the_host_A": 0.09, "guest_Bader_charge_e": -1.46}}], "at_the_boundary": [{"form": "in place of N, 2.5 Å from the plane", "such_places_per_nm2": 4.38, "r²SCAN": {"site_without_the_guest": {"neighbours": "5 Ti at a mean 2.10 Å", "Voronoi_volume_A3": 14.2}, "guest_to_neighbours_A": {"Ti": [2.12, 2.16, 2.2, 2.21, 2.22], "N": [2.92, 2.95, 2.95, 2.96, 2.96, 2.97, 2.97, 2.98, 2.99]}, "guest_Voronoi_volume_A3": 15.0, "largest_move_of_the_host_A": 0.15, "guest_Bader_charge_e": -1.43, "segregation_energy_eV": -0.44}}, {"form": "in place of N, 1.0 Å from the plane", "such_places_per_nm2": 4.38, "r²SCAN": {"site_without_the_guest": {"neighbours": "5 Ti at a mean 2.06 Å", "Voronoi_volume_A3": 12.1}, "guest_to_neighbours_A": {"Ti": [1.97, 2.05, 2.18, 2.21, 2.21]}, "guest_Voronoi_volume_A3": 12.6, "largest_move_of_the_host_A": 0.1, "guest_Bader_charge_e": -1.41, "segregation_energy_eV": -0.4}}, {"form": "in place of N, 2.0 Å from the plane (the roomiest site)", "such_places_per_nm2": 4.38, "r²SCAN": {"site_without_the_guest": {"neighbours": "5 Ti at a mean 2.11 Å", "Voronoi_volume_A3": 15.2}, "guest_to_neighbours_A": {"Ti": [2.1, 2.15, 2.2, 2.22, 2.22]}, "guest_Voronoi_volume_A3": 16.0, "largest_move_of_the_host_A": 0.1, "guest_Bader_charge_e": -1.44, "segregation_energy_eV": -0.28}}, {"form": "in place of N, 1.6 Å from the plane", "such_places_per_nm2": 4.38, "r²SCAN": {"site_without_the_guest": {"neighbours": "5 Ti at a mean 2.12 Å", "Voronoi_volume_A3": 12.8}, "guest_to_neighbours_A": {"Ti": [2.13, 2.16, 2.22, 2.22, 2.22], "N": [2.94, 2.94, 2.98, 2.98, 2.98, 3.01, 3.01, 3.05, 3.42]}, "guest_Voronoi_volume_A3": 13.7, "largest_move_of_the_host_A": 0.1, "guest_Bader_charge_e": -1.45, "segregation_energy_eV": -0.27}}, {"form": "in place of N, 3.3 Å from the plane", "such_places_per_nm2": 4.38, "r²SCAN": {"site_without_the_guest": {"neighbours": "6 Ti at a mean 2.13 Å and 12 N at a mean 3.01 Å", "Voronoi_volume_A3": 9.6}, "guest_to_neighbours_A": {"Ti": [2.12, 2.2, 2.21, 2.21, 2.37, 2.43], "N": [2.8, 2.95, 2.95, 2.96, 3.0, 3.0, 3.02, 3.03, 3.03, 3.07, 3.09, 3.09]}, "guest_Voronoi_volume_A3": 11.1, "largest_move_of_the_host_A": 0.3, "guest_Bader_charge_e": -1.44, "segregation_energy_eV": -0.07}}, {"form": "in place of N, 2.9 Å from the plane (the tightest site)", "such_places_per_nm2": 4.38, "r²SCAN": {"site_without_the_guest": {"neighbours": "6 Ti at a mean 2.11 Å", "Voronoi_volume_A3": 9.5}, "guest_to_neighbours_A": {"Ti": [2.08, 2.15, 2.22, 2.23, 2.23, 2.24]}, "guest_Voronoi_volume_A3": 10.5, "largest_move_of_the_host_A": 0.11, "guest_Bader_charge_e": -1.48, "segregation_energy_eV": 0.07}}], "lowest_form": {"segregation_energy_eV": {"r²SCAN": -0.44, "PBEsol": -0.48, "RPBE": -0.41}, "agreement": "The methods agree on the sign. In r²SCAN, PBEsol and RPBE the boundary binds the guest. They span 0.07 eV, or 15% of the largest."}, "cohesion": {"method": "The cell is parted at the weakest cut that was found for the clean boundary (others may be as weak) by 13 Å of vacuum, with a dipole correction, and relaxed. The change in the work of separation is the guest's energy on the faces less that in its lowest form at the boundary (Rice and Wang's measure), so a positive one strengthens it and a negative one embrittles it. This is ideal brittle parting, with no plasticity, and it matters only as far as the guest gathers there. r²SCAN relaxed 3 of the potential's forms on the faces.", "lab_check": "Too few measurements could be compared to pass or fail our changes to cohesion in conducting compounds. r²SCAN had the right sign for 0 of 2 guests that mechanical tests find to strengthen NiAl's boundaries, or for 2 of 2 with the guest left where the cut finds it. No other compound was checked.", "with_the_guest_in_its_lowest_form_on_or_just_under_either_face": {"form": "in place of N, in the outermost plane of a face that ends in N and Ti", "r²SCAN": {"site_without_the_guest": {"neighbours": "4 Ti at a mean 2.09 Å"}, "guest_to_neighbours_A": {"Ti": [2.07, 2.16, 2.21, 2.21]}, "largest_move_of_the_host_A": 0.09, "guest_Bader_charge_e": -1.4, "change_in_work_function_eV": -0.2, "segregation_energy_eV": -0.71}, "change_in_work_of_separation_eV_per_guest": {"r²SCAN": -0.27, "PBEsol": -0.34, "RPBE": -0.32}, "at_this_coverage": {"r²SCAN": {"J_m2": -0.05, "percent_of_the_clean_work": -3.3}}, "agreement": "The methods agree on the sign. In r²SCAN, PBEsol and RPBE it lowers the work of separation of the boundary. They span 0.07 eV, or 21% of the largest."}, "with_the_guest_left_where_that_cut_finds_it": {"form": "in place of N, 1.7 Å beneath the outermost plane of a face that ends in N and Ti, though open to the vacuum", "r²SCAN": {"site_without_the_guest": {"neighbours": "5 Ti at a mean 2.10 Å"}, "guest_to_neighbours_A": {"Ti": [2.13, 2.16, 2.17, 2.21, 2.21]}, "largest_move_of_the_host_A": 0.14, "guest_Bader_charge_e": -1.44, "change_in_work_function_eV": -0.02, "segregation_energy_eV": -0.31}, "change_in_work_of_separation_eV_per_guest": {"r²SCAN": 0.14, "PBEsol": 0.11, "RPBE": 0.11}, "at_this_coverage": {"r²SCAN": {"J_m2": 0.02, "percent_of_the_clean_work": 1.7}}, "agreement": "The methods agree on the sign. In r²SCAN, PBEsol and RPBE it raises the work of this parting, which isn't the easiest. They span 0.03 eV, or 21% of the largest."}}, "structure": {"about": "The lowest form at the boundary, relaxed in r²SCAN, in Å, from the guest outwards. The boundary is normal to z.", "cell": [[8.464, 0.0, 0.0], [4.232, 10.79, 0.0], [0.0, 0.0, 26.55]], "atoms": "O 0.00 0.00 0.00; Ti 0.00 -0.37 -2.09; Ti 0.00 -2.12 0.38; Ti 0.00 2.17 -0.36; Ti 2.21 -0.06 -0.07; Ti -2.21 -0.06 -0.07; N 0.00 -2.45 -1.58; N 2.10 -2.00 0.54; N -2.10 -2.00 0.54; N -2.12 -0.38 -2.03; N 2.12 -0.38 -2.03; N 2.11 2.06 -0.38; N -2.11 2.06 -0.38; N 0.00 1.69 -2.46; N 0.00 2.54 1.57; Ti 2.10 -2.46 -1.62; Ti -2.11 -2.46 -1.62; Ti 2.11 1.69 -2.42; Ti -2.11 1.69 -2.42; Ti -2.12 2.69 1.57; Ti 2.12 2.69 1.57; N 0.00 -4.03 0.98; N 0.00 -0.79 -4.09; N -4.23 -0.01 0.05; N 0.00 4.20 -0.75; Ti 0.00 2.69 3.50; Ti 0.00 -2.88 -3.65; Ti 2.13 -4.07 0.80; Ti -2.13 -4.07 0.80; Ti -2.12 -0.80 -4.09; Ti 2.12 -0.80 -4.09; Ti 0.00 -4.54 -1.19; Ti 0.00 3.77 -2.84; Ti -4.23 -0.37 -2.07; Ti 4.23 2.07 -0.35; Ti -4.23 -2.08 0.35; Ti 0.00 1.29 -4.55; Ti -2.12 4.18 -0.80; Ti 2.12 4.18 -0.80; N 2.12 2.58 3.50; N -2.12 2.58 3.50; Ti 0.00 4.72 1.32; N 0.00 -2.02 4.55; N -2.12 -4.52 -1.16; N 2.12 -4.52 -1.16; N 2.12 -2.88 -3.69; N -2.12 -2.88 -3.69; N 2.12 1.29 -4.51; N -2.12 1.29 -4.51; Ti 0.00 -0.06 5.15; N -4.23 -2.47 -1.59; N 4.23 1.69 -2.46; N 2.12 3.77 -2.87; N -2.12 3.77 -2.87; N 4.23 2.58 1.57; N 2.11 4.68 1.42; N -2.11 4.68 1.42; N 2.12 -0.01 5.03; N -2.12 -0.01 5.03; Ti -2.12 -2.05 4.72; Ti 2.12 -2.05 4.72; N 0.00 2.08 5.46; Ti 0.00 -4.07 4.27; N -4.23 -4.04 0.98; N 0.00 4.68 3.65; N 0.00 -4.95 -3.28; N -4.23 -0.80 -4.10; N 0.00 3.36 -4.93; N 4.23 4.20 -0.75; Ti 4.23 2.70 3.50; N 2.12 -4.04 4.10; N -2.12 -4.04 4.10; Ti 2.12 2.02 5.41; Ti -2.12 2.02 5.41; Ti 0.00 -1.21 -6.12; Ti 2.12 -4.93 -3.23; Ti -2.12 -4.93 -3.23; Ti -4.23 -2.87 -3.65; Ti 4.23 3.78 -2.84; Ti -4.23 -4.57 -1.19; Ti 4.23 1.28 -4.55; Ti 2.12 3.35 -4.97; Ti -2.12 3.35 -4.96; Ti 2.11 4.72 3.78; Ti -2.11 4.72 3.78; Ti 4.23 4.73 1.31; N -4.23 -2.02 4.55; N 0.00 -3.28 -5.74; N 2.12 -1.20 -6.16; N -2.12 -1.20 -6.16; N 0.00 0.86 -6.61; Ti -4.23 -0.07 5.15; Ti 2.12 0.88 -6.57; Ti -2.12 0.88 -6.57; Ti 2.12 -3.29 -5.78; Ti -2.12 -3.29 -5.78; N 0.00 -0.39 7.11; Ti 0.00 -2.47 6.70; N 4.23 2.08 5.46; Ti 0.00 4.19 5.87; Ti -4.23 -4.07 4.27; N -4.23 -4.95 -3.28; N 4.23 4.68 3.66; N 4.23 3.36 -4.92; N 2.12 -2.45 6.67; N -2.12 -2.45 6.67; Ti 2.12 -0.37 7.14; Ti -2.12 -0.37 7.14; N 2.12 4.20 5.82; N -2.12 4.20 5.82; Ti -4.23 -1.22 -6.13; Ti 0.00 2.95 -7.00; Ti 0.00 -5.36 -5.38; Ti 0.00 1.70 7.50; N 0.00 -4.52 6.23; N -2.12 -5.36 -5.33; N 2.12 -5.36 -5.33; N -4.23 -3.28 -5.74; N 4.23 0.86 -6.60; N 2.12 2.93 -7.04; N -2.12 2.93 -7.04; N 2.12 1.69 7.53; N -2.12 1.69 7.53; Ti 2.12 -4.54 6.27; Ti -2.12 -4.54 6.27; N -4.23 -0.39 7.11; Ti -4.23 -2.47 6.70; Ti 4.23 4.20 5.87; N 0.00 -1.58 -8.24; Ti 2.12 -1.53 -8.13; Ti -2.12 -1.53 -8.13; Ti 0.00 0.46 -8.55; Ti 0.00 -3.61 -7.87; Ti -4.23 -5.36 -5.38; Ti 4.23 2.94 -7.00; Ti 4.23 1.70 7.50; N -4.23 -4.52 6.23; N 0.00 3.77 7.94; N -2.12 -3.67 -7.82; N 2.12 -3.67 -7.82; N 0.00 5.00 -7.45; N 2.11 0.43 -8.72; N -2.12 0.43 -8.72; Ti 2.11 3.77 7.90; Ti -2.12 3.77 7.90; Ti 2.12 5.00 -7.40; Ti -2.12 5.00 -7.40; Ti 0.00 -0.80 9.17; N 0.00 -2.88 8.77; N -4.23 -1.58 -8.24; Ti 2.12 -2.88 8.73; Ti -2.12 -2.88 8.73; N 2.12 -0.80 9.17; N -2.12 -0.80 9.17; N 0.00 2.44 -9.17; Ti 4.23 0.46 -8.55; Ti 2.12 2.48 -9.00; Ti -2.12 2.48 -9.00; Ti -4.23 -3.61 -7.86; Ti 0.00 -4.94 8.31; N 0.00 1.29 9.58; N 4.23 3.77 7.94; N 4.23 5.00 -7.45; Ti 2.12 1.28 9.62; Ti -2.12 1.28 9.62; N 2.12 -4.95 8.35; N -2.12 -4.95 8.35; Ti -4.23 -0.80 9.17; N -4.23 -2.88 8.77; N 4.23 2.44 -9.17; Ti 0.00 4.48 -9.49; Ti -4.23 -4.94 8.31; N 4.23 1.29 9.58; Ti 0.00 3.35 10.04; N 0.00 -4.17 -9.78; N 2.12 3.36 10.00; N -2.12 3.36 10.00; N 2.12 4.52 -9.61; N -2.12 4.52 -9.61; Ti 2.12 -4.29 -9.77; Ti -2.12 -4.29 -9.77; N 0.00 -1.20 11.24; Ti 4.23 4.48 -9.49; Ti 0.00 -3.29 10.85; Ti 4.23 3.35 10.04; N -4.23 -4.17 -9.78; Ti 2.12 -1.22 11.21; Ti -2.12 -1.22 11.21; N -2.12 -3.28 10.82; N 2.12 -3.28 10.82; Ti 0.00 0.88 11.65; N 0.00 -5.36 10.40; N 2.12 0.86 11.68; N -2.12 0.86 11.68; Ti 2.12 -5.36 10.45; Ti -2.12 -5.36 10.45; N -4.23 -1.20 11.24; Ti -4.23 -3.29 10.85; Ti 4.23 0.88 11.65; N -4.23 -5.36 10.40; N 0.00 2.93 12.12; Ti 0.00 -4.29 -11.70; N 2.12 -4.17 -11.70; N -2.12 -4.17 -11.70; Ti 2.12 2.94 12.08; Ti -2.12 2.94 12.08; N 0.00 4.52 -11.86; Ti 0.00 2.48 -12.47; N 2.12 2.44 -12.31; N -2.12 2.44 -12.31; N 0.00 0.43 -12.76; Ti 2.12 4.48 -11.99; Ti -2.12 4.48 -11.99; Ti 2.12 0.46 -12.93; Ti -2.12 0.46 -12.93; N 4.23 2.93 12.12; Ti -4.23 -4.29 -11.70; Ti 0.00 -1.53 13.20; N 4.23 4.52 -11.86; N 0.00 -3.67 12.89; Ti 4.23 2.48 -12.47; Ti 0.00 5.00 12.47; N 4.23 0.43 -12.76; N -2.12 -1.58 -13.23; N 2.12 -1.58 -13.23; Ti 2.12 -3.61 12.94; Ti -2.12 -3.61 12.94; N 2.12 5.00 12.53; N -2.12 5.00 12.53; Ti -4.23 -1.53 13.20; N -4.23 -3.67 12.89; Ti 4.23 5.00 12.47"}, "run_times": ["relaxations with the learned potential PET-MAD, which propose the guest's sites, 3 runs (128 to 232 atoms): 62 to 302 s each on 16 vCPUs (AMD EPYC).", "r²SCAN relaxation, 2 runs (128 atoms): 116 to 118 s each on 8 vCPUs (AMD EPYC).", "r²SCAN single point, with a search for lower electronic states, in the DFT code, 2 runs (128 atoms): 33 to 39 s each on one H200.", "PBEsol stresses of the perfect crystal, for its lattice, in the DFT code (2 atoms): 5 s on 16 vCPUs (AMD EPYC).", "PBEsol single point, with a search for lower electronic states, in the DFT code, 2 runs (128 atoms): 22 to 24 s each on one H200.", "RPBE stresses of the perfect crystal, for its lattice, in the DFT code (2 atoms): 5 s on 16 vCPUs (AMD EPYC).", "RPBE single point, with a search for lower electronic states, in the DFT code, 6 runs (128 to 232 atoms): 20 to 65 s each on one H100.", "RPBE single point, with a search for lower electronic states, in the DFT code (128 atoms): 25 s on one H200.", "r²SCAN relaxation, 9 runs (232 atoms): 232 to 799 s each on 16 vCPUs (AMD EPYC, AMD EPYC 9755, Intel Xeon, Intel Xeon Platinum 8375C, Intel Xeon Platinum 8488C).", "r²SCAN single point, with a search for lower electronic states, in the DFT code, 2 runs (232 atoms): 1,057 to 1,199 s each on 32 vCPUs (AMD EPYC).", "r²SCAN single point, with a search for lower electronic states, in the DFT code, 8 runs (232 atoms): 81 to 114 s each on one H100.", "PBEsol single point, with a search for lower electronic states, in the DFT code, 5 runs (232 atoms): 41 to 59 s each on one H100.", "r²SCAN relaxation, 5 runs (232 atoms): 17 to 24 s each on one H100."]}